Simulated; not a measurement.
{"formula": "C6H8Cl4N4Pt", "space_group": "C2/c", "property": "Bader charges", "method": {"name": "r²SCAN+rVV10, with Bader's analysis of the density", "program": "our DFT code", "known_error": "In our tests on over 100 crystals, our DFT code's and VASP's mean charges of an element differed by 0.01 e in the median, and by about 0.3 e at most, in perchlorates, where our DFT code's match a calculation with all the electrons."}, "notes": ["Sites are numbered by element in the order of the structure's list, and are given only where an element's atoms differ by 0.05 e or more.", "A Bader charge is not an oxidation state: in a salt it's usually smaller, and in an alloy it also counts how the atoms share the space.", "Our own script averages the atoms' charges, and gives any maximum of the density on a bond between two like atoms of a non-metal or metalloid to those atoms.", "The values leave out spin–orbit coupling.", "The remaining notes are on the crystal's structure and ground state.", "In a crystal of molecules, the gap in r²SCAN+rVV10 was typically 35 to 45% narrower than by G₀W₀ in our tests."], "structure": {"cell": {"a": 7.646, "b": 11.761, "c": 12.958, "beta": 94.26}, "sites": [["Pt", "4e", 0, 0.1315, 0.25], ["C", "8f", 0.0027, 0.2589, 0.4551], ["C", "8f", 0.0805, 0.3509, 0.5032], ["C", "8f", 0.1678, 0.3403, 0.3447], ["N", "8f", 0.0596, 0.2535, 0.3568], ["N", "8f", 0.1814, 0.4, 0.4324], ["H", "8f", 0.0757, 0.3835, 0.5806], ["H", "8f", 0.0861, 0.1972, 0.0169], ["H", "8f", 0.2364, 0.3593, 0.2771], ["H", "8f", 0.2367, 0.0328, 0.5552], ["Cl", "8f", 0.0726, 0.0109, 0.871], ["Cl", "8f", 0.2108, 0.6338, 0.2945]], "relaxed_in": "r²SCAN+rVV10", "starting_structure": "a measured one from the Crystallography Open Database"}, "values": {"mean_charges_e": {"Pt": 1.23, "C": 0.64, "N": -1.29, "H": 0.25, "Cl": -0.47}, "charges_of_unlike_sites_e": {"C1": 0.41, "C2": 0.41, "C3": 1.1, "N1": -1.24, "N2": -1.34, "H1": 0.16, "H2": 0.13, "H3": 0.19, "H4": 0.5}, "mean_basin_volumes_Å3": {"Pt": 13.6, "C": 10.3, "N": 12.2, "H": 5.2, "Cl": 30.2}}, "ground_state": {"method": "r²SCAN+rVV10", "program": "our DFT code", "energy_above_hull_meV_per_atom": 187, "magnetic_order": "none"}, "run_times": {"this_property": ["Our DFT code, r²SCAN+rVV10 single point with Bader charges (46 atoms, 75 k-points): 33 s on 16 vCPUs (AMD EPYC)."]}}